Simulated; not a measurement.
{"formula": "CaLaTe2", "space_group": "P6_3/mmc", "property": "Bader charges", "method": {"name": "r²SCAN+rVV10, with Bader's analysis of the density", "program": "our DFT code", "known_error": "In our tests on over 100 crystals, our DFT code's and VASP's mean charges of an element differed by 0.01 e in the median, and by about 0.3 e at most, in perchlorates, where our DFT code's match a calculation with all the electrons."}, "notes": ["A Bader charge is not an oxidation state: in a salt it's usually smaller, and in an alloy it also counts how the atoms share the space.", "Our own script averages the atoms' charges, and gives any maximum of the density on a bond between two like atoms of a non-metal or metalloid to those atoms.", "Electrons between the atoms, as in an electride, count as an atom's unless the density has a maximum there.", "The values leave out spin–orbit coupling.", "The remaining notes are on the crystal's structure and ground state.", "r²SCAN+rVV10 can give a metal moments that are too large, or that the real one lacks, and can choose the wrong order."], "caution": "The crystal's structure or ground state is in some doubt; see the notes after the results.", "values": {"mean_charges_e": {"Ca": 1.45, "La": 1.38, "Te": -1.42}, "mean_basin_volumes_Å3": {"Ca": 14.5, "La": 27.9, "Te": 44.6}}, "structure": {"cell": {"a": 4.413, "c": 15.61}, "sites": [["Ca", "2a", 0, 0, 0], ["La", "2c", "1/3", "2/3", 0.25], ["Te", "4f", "1/3", "2/3", 0.6177]], "relaxed_in": "r²SCAN+rVV10", "starting_structure": "a calculated one from the Alexandria database"}, "ground_state": {"method": "r²SCAN+rVV10", "program": "our DFT code", "energy_above_hull_meV_per_atom": 44, "magnetic_order": "antiferromagnetic"}, "notes_on_the_results": {"notes": ["The remaining notes are on the crystal's structure and ground state.", "The ground state's bands, in r²SCAN+rVV10, touch or overlap only slightly, and that functional can close a real gap."]}, "run_times": {"this_property": ["Our DFT code, r²SCAN+rVV10 single point with Bader charges (8 atoms, 484 k-points, spin-polarised): 1.8 min on 16 vCPUs (Intel Xeon)."]}}